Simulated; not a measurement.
{"material": "Ga(010) on Ta₂C(01−11) (anti-CdI₂ structure)", "family": "metal films on ceramics with which they would react", "design": {"metal": "Ga(010)", "substrate": "Ta2C(01-11)"}, "interface": "Ga(010) on Ta₂C(01−11) (anti-CdI₂ structure)", "metal_structure": "α-gallium", "model": "A clean film on a clean face, at 0 K. It is strained to a common cell with at least six of its atoms to a layer, and never to a smaller one or a multiple of that, even where the two lattices match, so it usually meets the face at many different sites. The work of adhesion is the work to part them, or twice the metal's surface energy if that is less. The contact angle follows from it by the Young–Dupré equation.", "method": "r²SCAN+rVV10 with PAW at 450 eV, in the DFT code. The learned potential PET-MAD searched for the face's reconstruction and the film's placing, and DFT relaxed the lowest that it found, with the ceramic's lower half held and the film's outer layers rigid. There is no dipole correction. Each material's crystal and surface energy, and an insulator's band edges, were calculated once beforehand, and aren't among this design's timed runs.", "check_against_measurements": {"summary": "This method failed its check. On 45 pairs that would react, changes in the work of adhesion were 1.3 J/m² from those of liquid drops, mostly read at second hand, where 0.45 was allowed and predicting none gives 0.94. Under half of the large changes had the right sign. The drops' works were divided by 0.78, for temperature. A real drop lies on the products of its reaction, while this film lies on the unreacted crystal. The angle was not scored, and the height and any barrier are unchecked.", "properties": {}}, "caution": "Some of these results are doubtful; see the notes after them.", "work_of_adhesion_J_per_m2": 2.59, "work_to_part_J_per_m2": 2.59, "work_to_part_before_sides_relax_J_per_m2": 3.13, "work_to_part_by_PET_MAD_J_per_m2": 2.46, "given_back_as_sides_relax_J_per_m2": {"film": 0.4, "ceramic": 0.14}, "contact_angle_degrees": 16, "metal_surface_energy_J_per_m2": 1.32, "ceramic_surface_energy_mean_of_both_faces_J_per_m2": 3.0, "first_layer_above_highest_ceramic_atom_angstrom": 1.95, "first_layer_to_nearest_ceramic_atom": {"Ga–Ta": {"least_angstrom": 2.66, "mean_angstrom": 2.77, "film_atoms": 14, "film_atoms_near_the_least": 14, "near_means_within_angstrom": 0.35}, "Ga–C": {"least_angstrom": 2.11, "mean_angstrom": 2.92, "film_atoms": 14, "film_atoms_near_the_least": 6, "near_means_within_angstrom": 0.35}}, "in_the_top_angstrom_of_a_cell_of_the_bare_face": "1 C and 2 Ta", "area_angstrom2": 139.4, "film_principal_strains": [0.0145, -0.0199], "angle_as_laid_between_film_shortest_in_plane_bond_and_face_shortest_repeat_degrees": 12.0, "k_mesh": [4, 1, 1], "crystals": ["Ta₂C is indexed in P-3m1, with a = 3.103 Å, c = 4.933 Å, as DFT relaxed it. It started from the Crystallography Open Database's entry 8101059, which PET-MAD relaxed first.", "Ga is indexed in Cmce, with a = 4.461 Å, b = 7.564 Å, c = 4.491 Å, as DFT relaxed it."], "structure_relaxed_by_PET_MAD": {"cell_angstrom": [[-6.206, 0.0, 0.0], [3.103, -22.469, 0.0], [0.0, 0.0, 29.773]], "elements": ["Ta", "Ta", "Ta", "Ta", "Ta", "Ta", "Ta", "Ta", "C", "C", "C", "C", "C", "C", "C", "C", "Ta", "Ta", "Ta", "Ta", "Ta", "Ta", "Ta", "Ta", "Ta", "Ta", "Ta", "Ta", "Ta", "Ta", "Ta", "Ta", "C", "C", "C", "C", "C", "C", "C", "C", "Ta", "Ta", "Ta", "Ta", "Ta", "Ta", "Ta", "Ta", "Ta", "Ta", "Ta", "Ta", "Ta", "Ta", "Ta", "Ta", "C", "C", "C", "C", "C", "C", "C", "C", "Ta", "Ta", "Ta", "Ta", "Ta", "Ta", "Ta", "Ta", "Ta", "Ta", "Ta", "Ta", "Ta", "Ta", "Ta", "Ta", "C", "C", "C", "C", "C", "C", "C", "C", "Ta", "Ta", "Ta", "Ta", "Ta", "Ta", "Ta", "Ta", "Ga", "Ga", "Ga", "Ga", "Ga", "Ga", "Ga", "Ga", "Ga", "Ga", "Ga", "Ga", "Ga", "Ga", "Ga", "Ga", "Ga", "Ga", "Ga", "Ga", "Ga", "Ga", "Ga", "Ga", "Ga", "Ga", "Ga", "Ga", "Ga", "Ga", "Ga", "Ga", "Ga", "Ga", "Ga", "Ga", "Ga", "Ga", "Ga", "Ga", "Ga", "Ga", "Ga", "Ga", "Ga", "Ga", "Ga", "Ga", "Ga", "Ga", "Ga", "Ga", "Ga", "Ga", "Ga", "Ga", "Ga", "Ga", "Ga", "Ga", "Ga", "Ga", "Ga", "Ga", "Ga", "Ga", "Ga", "Ga", "Ga", "Ga", "Ga", "Ga", "Ga", "Ga", "Ga", "Ga", "Ga", "Ga", "Ga", "Ga", "Ga", "Ga", "Ga", "Ga"], "positions_angstrom": [[0.0, -15.798, 5.564], [-1.551, -10.181, 5.564], [-3.102, -4.563, 5.564], [-3.102, -15.798, 5.564], [-4.654, -10.181, 5.564], [0.0, -4.563, 5.564], [1.552, -21.415, 5.564], [-1.551, -21.415, 5.564], [-1.551, -14.306, 5.5], [-3.103, -8.689, 5.5], [-4.654, -3.072, 5.5], [1.552, -14.306, 5.5], [0.0, -8.689, 5.5], [-1.551, -3.072, 5.5], [0.0, -19.923, 5.5], [-3.103, -19.923, 5.5], [0.0, -12.827, 5.847], [-1.551, -7.21, 5.847], [-3.103, -1.592, 5.847], [-3.103, -12.827, 5.847], [-4.654, -7.21, 5.847], [0.0, -1.592, 5.847], [1.552, -18.444, 5.847], [-1.551, -18.444, 5.847], [-1.552, -14.527, 7.819], [-3.103, -8.91, 7.819], [-4.654, -3.292, 7.819], [1.551, -14.527, 7.819], [-0.0, -8.91, 7.819], [-1.552, -3.292, 7.819], [-0.0, -20.144, 7.819], [-3.103, -20.144, 7.819], [-0.0, -12.995, 7.987], [-1.551, -7.378, 7.987], [-3.103, -1.761, 7.987], [-3.103, -12.995, 7.987], [-4.654, -7.378, 7.987], [-0.0, -1.761, 7.987], [1.551, -18.612, 7.987], [-1.551, -18.612, 7.987], [-1.551, -11.466, 8.174], [-3.103, -5.849, 8.174], [-4.654, -0.232, 8.174], [1.551, -11.466, 8.174], [-0.0, -5.849, 8.174], [-1.551, -0.232, 8.174], [-0.0, -17.083, 8.174], [-3.103, -17.083, 8.174], [-0.004, -13.24, 10.191], [-1.534, -7.61, 10.185], [-3.119, -1.992, 10.196], [-3.107, -13.241, 10.188], [-4.639, -7.606, 10.178], [-0.008, -1.984, 10.174], [1.544, -18.859, 10.197], [-1.559, -18.856, 10.191], [-1.555, -11.701, 10.364], [-3.08, -6.075, 10.362], [-4.664, -0.459, 10.411], [1.55, -11.701, 10.368], [0.017, -6.07, 10.356], [-1.568, -0.458, 10.383], [-0.008, -17.323, 10.389], [-3.112, -17.324, 10.392], [-1.558, -15.798, 10.522], [-3.111, -10.176, 10.486], [-4.627, -4.554, 10.482], [1.542, -15.798, 10.522], [-0.004, -10.175, 10.484], [-1.529, -4.549, 10.486], [-0.023, -21.403, 10.539], [-3.122, -21.406, 10.539], [-1.554, -11.839, 12.514], [-3.075, -6.211, 12.499], [-4.694, -0.652, 12.589], [1.549, -11.844, 12.522], [0.054, -6.214, 12.512], [-1.567, -0.633, 12.522], [-0.016, -17.494, 12.553], [-3.121, -17.493, 12.549], [-1.572, -15.985, 12.728], [-3.112, -10.347, 12.686], [-4.591, -4.743, 12.715], [1.532, -15.994, 12.728], [-0.008, -10.355, 12.67], [-1.513, -4.728, 12.703], [-0.02, -21.63, 12.777], [-3.15, -21.627, 12.781], [-0.013, -14.471, 12.915], [-1.571, -8.865, 12.838], [-3.051, -3.274, 12.894], [-3.117, -14.504, 12.898], [-4.679, -8.841, 12.86], [0.072, -3.269, 12.803], [1.507, -20.142, 12.955], [-1.612, -20.165, 12.925], [-4.613, -15.946, 14.922], [-4.698, -35.534, 14.947], [-4.074, -24.463, 14.935], [-6.544, -18.965, 14.98], [-3.247, -29.954, 14.914], [-1.488, -25.042, 15.085], [-0.34, -32.85, 14.857], [-3.196, -18.971, 15.015], [-7.392, -16.083, 14.895], [-4.206, -27.425, 14.847], [-6.482, -21.927, 14.96], [-3.189, -32.668, 14.814], [-0.111, -30.055, 14.889], [-1.303, -35.625, 14.965], [-2.773, -14.489, 16.754], [-2.201, -33.98, 16.767], [-2.26, -20.768, 16.602], [-5.384, -17.662, 16.716], [-2.139, -27.189, 16.612], [-5.723, -23.778, 16.686], [-4.8, -30.838, 16.792], [-2.684, -17.099, 16.64], [-3.012, -36.607, 16.662], [-2.364, -23.262, 16.668], [-4.885, -20.565, 16.539], [-1.555, -29.657, 16.896], [-5.786, -26.464, 16.546], [-4.895, -33.464, 16.693], [-2.493, -17.566, 19.066], [-5.596, -14.356, 19.066], [-2.493, -23.985, 19.066], [-5.596, -20.776, 19.066], [-2.493, -30.405, 19.066], [-5.596, -27.195, 19.066], [-5.596, -33.615, 19.066], [-5.068, -17.02, 19.066], [-5.068, -36.279, 19.066], [-5.068, -23.44, 19.066], [-1.965, -20.23, 19.066], [-5.068, -29.859, 19.066], [-1.965, -26.65, 19.066], [-1.965, -33.069, 19.066], [-7.147, -15.961, 20.491], [-0.942, -35.22, 20.491], [-7.147, -22.38, 20.491], [-4.044, -19.171, 20.491], [-0.942, -28.8, 20.491], [-4.044, -25.59, 20.491], [-4.044, -32.01, 20.491], [-3.517, -15.415, 20.491], [-3.517, -34.674, 20.491], [-3.517, -21.835, 20.491], [-6.62, -18.625, 20.491], [-3.517, -28.254, 20.491], [-6.62, -25.045, 20.491], [-0.414, -31.464, 20.491], [-4.044, -15.961, 22.848], [-4.044, -35.22, 22.848], [-4.044, -22.381, 22.848], [-7.147, -19.171, 22.848], [-4.044, -28.8, 22.848], [-0.942, -25.59, 22.848], [-0.942, -32.01, 22.848], [-3.517, -18.625, 22.848], [-6.62, -15.415, 22.848], [-3.517, -25.044, 22.848], [-6.62, -21.835, 22.848], [-3.517, -31.464, 22.848], [-0.414, -28.254, 22.848], [-0.414, -34.674, 22.848], [-2.493, -14.356, 24.273], [-2.493, -33.615, 24.273], [-2.493, -20.776, 24.273], [-5.596, -17.566, 24.273], [-2.493, -27.195, 24.273], [-5.596, -23.986, 24.273], [-5.596, -30.405, 24.273], [-1.965, -17.02, 24.273], [-1.965, -36.279, 24.273], [-1.965, -23.44, 24.273], [-5.068, -20.23, 24.273], [-1.965, -29.859, 24.273], [-5.068, -26.649, 24.273], [-5.068, -33.069, 24.273]]}, "structure_relaxed_by_DFT": {"cell_angstrom": [[-6.206, 0.0, 0.0], [3.103, -22.469, 0.0], [0.0, 0.0, 29.773]], "elements": ["Ta", "Ta", "Ta", "Ta", "Ta", "Ta", "Ta", "Ta", "C", "C", "C", "C", "C", "C", "C", "C", "Ta", "Ta", "Ta", "Ta", "Ta", "Ta", "Ta", "Ta", "Ta", "Ta", "Ta", "Ta", "Ta", "Ta", "Ta", "Ta", "C", "C", "C", "C", "C", "C", "C", "C", "Ta", "Ta", "Ta", "Ta", "Ta", "Ta", "Ta", "Ta", "Ta", "Ta", "Ta", "Ta", "Ta", "Ta", "Ta", "Ta", "C", "C", "C", "C", "C", "C", "C", "C", "Ta", "Ta", "Ta", "Ta", "Ta", "Ta", "Ta", "Ta", "Ta", "Ta", "Ta", "Ta", "Ta", "Ta", "Ta", "Ta", "C", "C", "C", "C", "C", "C", "C", "C", "Ta", "Ta", "Ta", "Ta", "Ta", "Ta", "Ta", "Ta", "Ga", "Ga", "Ga", "Ga", "Ga", "Ga", "Ga", "Ga", "Ga", "Ga", "Ga", "Ga", "Ga", "Ga", "Ga", "Ga", "Ga", "Ga", "Ga", "Ga", "Ga", "Ga", "Ga", "Ga", "Ga", "Ga", "Ga", "Ga", "Ga", "Ga", "Ga", "Ga", "Ga", "Ga", "Ga", "Ga", "Ga", "Ga", "Ga", "Ga", "Ga", "Ga", "Ga", "Ga", "Ga", "Ga", "Ga", "Ga", "Ga", "Ga", "Ga", "Ga", "Ga", "Ga", "Ga", "Ga", "Ga", "Ga", "Ga", "Ga", "Ga", "Ga", "Ga", "Ga", "Ga", "Ga", "Ga", "Ga", "Ga", "Ga", "Ga", "Ga", "Ga", "Ga", "Ga", "Ga", "Ga", "Ga", "Ga", "Ga", "Ga", "Ga", "Ga", "Ga"], "positions_angstrom": [[0.0, -15.798, 5.564], [-1.551, -10.181, 5.564], [-3.102, -4.563, 5.564], [-3.102, -15.798, 5.564], [-4.654, -10.181, 5.564], [0.0, -4.563, 5.564], [1.552, -21.415, 5.564], [-1.551, -21.415, 5.564], [-1.551, -14.306, 5.5], [-3.103, -8.689, 5.5], [-4.654, -3.072, 5.5], [1.552, -14.306, 5.5], [0.0, -8.689, 5.5], [-1.551, -3.072, 5.5], [0.0, -19.923, 5.5], [-3.103, -19.923, 5.5], [0.0, -12.827, 5.847], [-1.551, -7.21, 5.847], [-3.103, -1.592, 5.847], [-3.103, -12.827, 5.847], [-4.654, -7.21, 5.847], [0.0, -1.592, 5.847], [1.552, -18.444, 5.847], [-1.551, -18.444, 5.847], [-1.552, -14.527, 7.819], [-3.103, -8.91, 7.819], [-4.654, -3.292, 7.819], [1.551, -14.527, 7.819], [-0.0, -8.91, 7.819], [-1.552, -3.292, 7.819], [-0.0, -20.144, 7.819], [-3.103, -20.144, 7.819], [0.0, -12.995, 7.987], [-1.551, -7.378, 7.987], [-3.103, -1.761, 7.987], [-3.103, -12.995, 7.987], [-4.654, -7.378, 7.987], [0.0, -1.761, 7.987], [1.551, -18.612, 7.987], [-1.551, -18.612, 7.987], [-1.551, -11.466, 8.174], [-3.103, -5.849, 8.174], [-4.654, -0.232, 8.174], [1.551, -11.466, 8.174], [0.0, -5.849, 8.174], [-1.551, -0.232, 8.174], [0.0, -17.083, 8.174], [-3.103, -17.083, 8.174], [-0.001, -13.232, 10.17], [-1.539, -7.599, 10.157], [-3.103, -1.995, 10.167], [-3.102, -13.228, 10.168], [-4.641, -7.604, 10.151], [0.003, -1.989, 10.152], [1.55, -18.856, 10.171], [-1.553, -18.853, 10.166], [-1.554, -11.692, 10.349], [-3.083, -6.066, 10.335], [-4.656, -0.462, 10.369], [1.551, -11.69, 10.35], [0.015, -6.062, 10.331], [-1.557, -0.462, 10.354], [-0.001, -17.318, 10.36], [-3.104, -17.321, 10.36], [-1.549, -15.788, 10.506], [-3.109, -10.155, 10.49], [-4.626, -4.532, 10.479], [1.552, -15.784, 10.508], [-0.005, -10.154, 10.482], [-1.533, -4.534, 10.496], [-0.011, -21.403, 10.53], [-3.115, -21.403, 10.513], [-1.546, -11.84, 12.488], [-3.086, -6.228, 12.464], [-4.682, -0.666, 12.523], [1.546, -11.846, 12.485], [0.063, -6.227, 12.466], [-1.547, -0.659, 12.487], [0.0, -17.512, 12.497], [-3.11, -17.51, 12.499], [-1.563, -16.024, 12.701], [-3.1, -10.366, 12.69], [-4.602, -4.757, 12.696], [1.545, -16.02, 12.696], [-0.0, -10.357, 12.65], [-1.515, -4.75, 12.681], [0.001, -21.652, 12.742], [-3.132, -21.651, 12.741], [0.004, -14.472, 12.877], [-1.571, -8.854, 12.821], [-3.05, -3.284, 12.905], [-3.096, -14.508, 12.86], [-4.664, -8.822, 12.82], [0.075, -3.281, 12.812], [1.532, -20.161, 12.912], [-1.604, -20.172, 12.869], [-4.665, -15.885, 14.868], [-4.72, -35.626, 14.866], [-4.181, -24.593, 14.906], [-6.471, -19.052, 14.911], [-3.14, -30.01, 14.84], [-1.486, -24.826, 14.97], [-0.387, -32.711, 14.873], [-3.195, -18.955, 14.89], [-7.44, -15.966, 14.87], [-4.51, -27.725, 14.728], [-6.446, -21.933, 14.847], [-3.163, -32.661, 14.762], [-0.073, -29.985, 14.872], [-1.289, -35.653, 14.872], [-2.976, -14.48, 16.738], [-2.089, -33.946, 16.683], [-2.166, -20.682, 16.475], [-5.551, -17.524, 16.629], [-2.345, -26.987, 16.434], [-5.762, -23.717, 16.619], [-4.69, -30.892, 16.726], [-2.757, -17.109, 16.526], [-3.052, -36.444, 16.62], [-2.539, -23.192, 16.6], [-4.834, -20.554, 16.426], [-1.589, -29.487, 16.835], [-5.923, -26.453, 16.388], [-4.911, -33.573, 16.558], [-2.506, -17.536, 18.991], [-5.609, -14.326, 18.991], [-2.506, -23.956, 18.991], [-5.609, -20.746, 18.991], [-2.506, -30.375, 18.991], [-5.609, -27.165, 18.991], [-5.609, -33.585, 18.991], [-5.081, -16.99, 18.991], [-5.081, -36.249, 18.991], [-5.081, -23.41, 18.991], [-1.979, -20.2, 18.991], [-5.081, -29.829, 18.991], [-1.979, -26.62, 18.991], [-1.979, -33.039, 18.991], [-7.16, -15.931, 20.416], [-0.955, -35.19, 20.416], [-7.16, -22.351, 20.416], [-4.058, -19.141, 20.416], [-0.955, -28.77, 20.416], [-4.058, -25.56, 20.416], [-4.058, -31.98, 20.416], [-3.53, -15.385, 20.416], [-3.53, -34.644, 20.416], [-3.53, -21.805, 20.416], [-6.633, -18.595, 20.416], [-3.53, -28.224, 20.416], [-6.633, -25.015, 20.416], [-0.427, -31.434, 20.416], [-4.058, -15.931, 22.773], [-4.058, -35.19, 22.773], [-4.058, -22.351, 22.773], [-7.16, -19.141, 22.773], [-4.058, -28.77, 22.773], [-0.955, -25.56, 22.773], [-0.955, -31.98, 22.773], [-3.53, -18.595, 22.773], [-6.633, -15.385, 22.773], [-3.53, -25.015, 22.773], [-6.633, -21.805, 22.773], [-3.53, -31.434, 22.773], [-0.427, -28.224, 22.773], [-0.427, -34.644, 22.773], [-2.506, -14.326, 24.198], [-2.506, -33.585, 24.198], [-2.506, -20.746, 24.198], [-5.609, -17.536, 24.198], [-2.506, -27.165, 24.198], [-5.609, -23.956, 24.198], [-5.609, -30.375, 24.198], [-1.979, -16.99, 24.198], [-1.979, -36.249, 24.198], [-1.979, -23.41, 24.198], [-5.081, -20.2, 24.198], [-1.979, -29.829, 24.198], [-5.081, -26.62, 24.198], [-5.081, -33.039, 24.198]]}, "notes_on_the_results": {"warnings": ["The first layer's atoms have moved sideways against one another by 1.1 Å in rms, so that layer has turned or rearranged under the rest of the film, and the results are for that structure. In PET-MAD this placing takes 2.46 J/m² to part, against a median of 2.41 for all 16.", "Ga(010) is a costly face of α-Ga (1.32 J/m², against 0.75 for (100) by the same method), so it overstates how strongly gallium can hold.", "By PET-MAD's energies of known phases, these two would react, by 0.06 eV an atom. This is their contact before any new phase has grown."]}, "run_times": ["search of a film's placings with PET-MAD (180 atoms): 249 s on 16 vCPUs (AMD EPYC).", "r²SCAN+rVV10 relaxation of a slab, 6 runs (84 to 180 atoms): 66 to 906 s each on 16 vCPUs (AMD EPYC, Intel Xeon)."]}